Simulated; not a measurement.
{"formula": "NaVO2F2", "space_group": "P2_1", "property": "dielectric response", "method": {"name": "r²SCAN perturbation theory, at 0 K", "program": "dft", "known_error": "In our tests against measurements, in r²SCAN, electronic permittivities under 5, in transition metals' compounds, were typically 10% off (4 crystals), and static ones under 20 were 4% off (85, mostly measured at room temperature)."}, "notes": ["The indices and the reflectance, at normal incidence, hold well below the gap and above the vibrations, and the polarisability is by Clausius and Mossotti's relation. A single permittivity is a mean over directions, and the single index and the reflectance follow from the mean electronic permittivity. The principal indices are listed lowest first, and the birefringence is their spread.", "Tensors have x along a and y in the plane of a and b, and a Born tensor is that of the atom at its site's listed position, with a row for each direction of the field. An element's sites are numbered in the structure's order.", "The listed frequencies are harmonic, at Γ and transverse, with each degenerate set given once. Stability away from Γ wasn't calculated.", "The static permittivity is for a cell that keeps its shape, so it leaves out any part from a piezoelectric strain.", "The remaining notes are on the crystal's structure and ground state.", "In a chromate or an alkali metal's vanadate, the gap in r²SCAN can be too wide, as four were by 15 to 23% in our tests."], "caution": "Some of these results are doubtful; see the notes after them.", "values": {"static_permittivity": 12.0, "electronic_permittivity": 3.19, "ionic_permittivity": 8.79, "refractive_index": 1.79, "principal_refractive_indices": [1.559, 1.671, 2.083], "birefringence": 0.524, "reflectance_below_the_gap": 0.079, "electronic_polarisability_Å3_per_formula_unit": 7.64, "static_permittivity_tensor": [[7.06, 0, -0.08], [0, 23.4, 0], [-0.08, 0, 5.51]], "electronic_permittivity_tensor": [[2.46, 0, 0.1], [0, 4.34, 0], [0.1, 0, 2.76]], "born_charges_e": [{"site": "Na", "mean": 1.21, "tensor": [[1.38, 0, 0.03], [-0.01, 1.04, 0.04], [-0.05, 0.01, 1.21]]}, {"site": "V", "mean": 4.81, "tensor": [[3.39, 0.1, 0.07], [-0.03, 7.49, 0.23], [0.06, 0.61, 3.55]]}, {"site": "O1", "mean": -1.12, "tensor": [[-0.67, -0.01, -0.37], [-0.03, -0.52, -0.17], [-0.43, -0.06, -2.17]]}, {"site": "O2", "mean": -2.61, "tensor": [[-0.68, -0.11, -0.15], [-0.05, -5.93, -0.39], [-0.14, -0.55, -1.22]]}, {"site": "F1", "mean": -1.17, "tensor": [[-1.71, -0.06, 0.31], [-0.02, -1.04, 0.1], [0.29, 0, -0.76]]}, {"site": "F2", "mean": -1.12, "tensor": [[-1.71, -0.07, 0.11], [-0.11, -1.03, -0.09], [0.28, 0.03, -0.61]]}], "infrared_active_frequencies_cm-1": [74, 105, 110, 125, 130, 137, 141, 179, 182, 205, 225, 231, 237, 237, 247, 275, 276, 303, 305, 307, 327, 378, 385, 413, 444, 492, 512, 552, 570, 583, 635, 1035, 1074], "permittivity_that_each_adds": [0.18, 0.6, 0.02, 0.21, 1.45, 0.05, 0.03, 0.95, 0.04, 0.33, 0.05, 0.0, 0.07, 0.96, 0.07, 0.02, 0.05, 0.64, 0.55, 0.04, 0.01, 0.14, 0.0, 0.02, 0.26, 0.23, 0.09, 0.2, 0.17, 1.22, 0.04, 0.1, 0.0], "other_optical_frequencies_cm-1": [], "highest_polar_longitudinal_frequency_cm-1": 1095}, "structure": {"cell": {"a": 6.38, "b": 3.532, "c": 7.151, "beta": 109.55}, "sites": [["Na", "2a", 0.1294, 0, 0.2143], ["V", "2a", 0.3638, 0.0394, 0.7854], ["O", "2a", 0.2162, 0.0427, 0.5582], ["O", "2a", 0.4065, 0.5116, 0.8598], ["F", "2a", 0.1237, 0.9988, 0.8873], ["F", "2a", 0.3587, 0.4985, 0.2423]], "relaxed_in": "r²SCAN", "starting_structure": "a measured one from the Crystallography Open Database"}, "ground_state": {"method": "r²SCAN", "program": "dft", "energy_above_hull_meV_per_atom": 0, "magnetic_order": "none"}, "notes_on_the_results": {"notes": ["The k-mesh may be coarse for the vibrations. It wasn't refined further, since a small error in their forces would change the static permittivity by under 4%.", "Of the 8.79 that the ions add to the mean permittivity, 1.45 comes from the vibration at 130 cm⁻¹ (kinetic energy 35% Na, 25% O, 21% F and 19% V), 1.22 from that at 583 cm⁻¹ (77% O and 12% V) and 0.96 from that at 237 cm⁻¹ (58% F, 30% Na and 11% O). The lowest vibration that adds 0.1 or more is at 74 cm⁻¹ (30% V, 29% F, 23% O and 17% Na), and adds 0.18. The polar vibrations' mean frequency, weighted by what each adds and taken over inverse squares, is 179 cm⁻¹.", "The lowest optical vibration's kinetic energy is 30% V, 29% F, 23% O and 17% Na, and the highest one's 74% O and 25% V."]}, "run_times": {"this_property": ["r²SCAN DFPT Γ-point phonons, permittivity and Born charges with their ground state (12 atoms, 60 k-points, further k-points of its own for the field's response): 30 s on 16 vCPUs (AMD EPYC)."]}}